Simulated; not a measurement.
{"formula": "Ta9VO25", "space_group": "I-4", "property": "surface energy and band edges", "of": {"face": "(1 0 1)", "terminations": ["O, with O at 0.17 Å, O at 0.42 Å, O at 0.59 Å and O at 0.71 Å beneath it as cut", "O, with O at 0.15 Å, Ta at 0.26 Å, O at 0.43 Å, O at 0.54 Å and TaO at 0.63 Å beneath it as cut"]}, "method": {"name": "r²SCAN on a slab", "program": "dft"}, "notes": ["The cut breaks 7.8 Ta–O (1.91 to 2.02 Å) bonds per nm², for the two new faces together.", "The slab's two sides differ, so its energy and stress are their means, and any pair of numbers is in the order of the terminations.", "The slab is bare and stoichiometric. A learned potential (PET-OMat) chose its cut.", "The values leave out spin–orbit coupling.", "The remaining notes are on the crystal's structure and ground state.", "In our tests on thirteen oxides of pentavalent V, the gap in r²SCAN was from 13% narrower than the measured one to 30% wider, and more often wider."], "caution": "Some of these results are doubtful; see the notes after them.", "structure": {"cell": {"a": 15.734, "c": 3.828}, "sites": [["Ta", "2a", 0, 0, 0], ["Ta", "8g", 0.1033, 0.2201, 0.9984], ["Ta", "8g", 0.1184, 0.6764, 0.997], ["V", "2c", 0, 0.5, 0.25], ["O", "2b", 0, 0, 0.5], ["O", "8g", 0.0114, 0.7211, 0.9954], ["O", "8g", 0.052, 0.1157, 0], ["O", "8g", 0.0563, 0.4275, 0.4885], ["O", "8g", 0.1128, 0.2524, 0.4975], ["O", "8g", 0.1475, 0.6585, 0.5024], ["O", "8g", 0.1767, 0.7833, 0.0066]], "relaxed_in": "r²SCAN", "starting_structure": "a calculated one from the Materials Project", "slab": {"atoms": 175, "thickness_A": 18.6, "surface_cell": {"a": 11.29, "b": 11.29, "gamma": 88.4}}}, "values": {"mean_surface_energy_J_per_m2": null, "ionisation_energy_eV": null, "electron_affinity_eV": null}, "ground_state": {"method": "r²SCAN", "program": "dft", "energy_above_hull_meV_per_atom": 0, "magnetic_order": "none"}, "notes_on_the_results": {"notes": ["As cut, the slab has an electric field inside, from a polar cut or from charge that passes between its sides, and it wasn't relaxed. Another termination of this face needn't have one. Such a field tilts a slab's levels, and makes its energy depend on its thickness. So its figures are unreliable, and none is given as a value."], "on_the_method": {"known_error": "None applies, since it gives no value."}}, "run_times": {"this_property": ["The learned potential PET-OMat, first guess at the structure, which DFT may not use (35 atoms): 17 s on 4 vCPUs (AMD EPYC).", "The learned potential PET-OMat, screening and relaxations of candidate slabs, 7 runs: from 13 s (at most 128 atoms) to 9.1 min (at most 200 atoms, 6 faces) on 16 vCPUs (AMD EPYC), summing to 37 min.", "r²SCAN single point, 24 runs: from 20 s (70 atoms, 4 k-points, cell with vacuum) to 12 min (175 atoms, 30 k-points, cell with vacuum) on 16 vCPUs, summing to 80 min.", "r²SCAN single point, 4 runs (35 atoms): from 40 s (28 k-points) to 58 s (48 k-points) on 4 vCPUs (AMD EPYC), summing to 3.3 min.", "r²SCAN single point, 2 runs (210 atoms, 25 k-points, cell with vacuum): 12 to 13 min each on 32 vCPUs (AMD EPYC).", "r²SCAN relaxation in a fixed cell, 9 runs (cell with vacuum): from 73 s (70 atoms, 10 k-points, 7 steps) to 24 min (175 atoms, 20 k-points, 11 steps) on 16 vCPUs (AMD EPYC), summing to 53 min.", "r²SCAN single point with band energies, 3 runs (cell with vacuum): from 2.5 min (105 atoms, 12 k-points, bands at 21 k-points) to 14 min (210 atoms, 9 k-points, bands at 14 k-points) on 16 vCPUs (AMD EPYC), summing to 20 min.", "r²SCAN single point with band energies (35 atoms, 24 k-points, bands at 1 k-point): 22 s on 4 vCPUs (AMD EPYC).", "HSE06 single point with band energies (35 atoms, 24 k-points, bands at 3 k-points): 97 s on 16 vCPUs (AMD EPYC).", "HSE06 single point, 2 runs (70 atoms, 4 k-points, cell with vacuum): 22 min each on 16 vCPUs (AMD EPYC).", "HSE06 single point, 2 runs (cell with vacuum): 2.9 h (105 atoms, 6 k-points) and 4.7 h (140 atoms, 4 k-points) on 32 vCPUs (Intel Xeon).", "Together these used 318 vCPU-hours.", "These runs were for 8 cuts of its faces together."]}}